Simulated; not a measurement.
{"formula": "IrAg2Zn5", "space_group": "I4/mmm", "property": "electric field gradients and quadrupole couplings", "method": {"name": "r²SCAN", "program": "dft", "known_error": "These runs use's own PAW data, which differ from the ground state's."}, "notes": ["The gradients are for atoms at rest. Vzz is the tensor's principal value of largest size. A coupling is the size of eQVzz/h, for the isotope's tabulated quadrupole moment Q (Stone, IAEA, INDC(NDS)-0833, 2021). A site's number counts its element's sites in the structure's order.", "Spin–orbit coupling is left out, which can move the gradients at and beside Ir. In our tests it moved some heavy elements' by next to nothing, and Bi's in Bi₂Se₃ by over half."], "caution": "Some of these results are doubtful; see the notes after them.", "structure": {"cell": {"a": 3.968, "c": 14.799}, "sites": [["Ir", "2a", 0, 0, 0], ["Ag", "4e", 0, 0, 0.245], ["Zn", "2b", 0, 0, 0.5], ["Zn", "8g", 0, 0.5, 0.1175]], "relaxed_in": "r²SCAN", "starting_structure": "a calculated one from the Alexandria database"}, "values": {"sites": {"Ir": {"Vzz_1e21_V_per_m2": -5.13, "asymmetry": 0.0, "Vzz_axis": "along c", "isotope": "191Ir", "quadrupole_coupling_size_MHz": 101, "highest_NQR_line_MHz": 50.6}, "Ag": {"Vzz_1e21_V_per_m2": 4.21, "asymmetry": 0.0}, "Zn1": {"Vzz_1e21_V_per_m2": 6.17, "asymmetry": 0.0, "isotope": "67Zn", "quadrupole_coupling_size_MHz": 18.2, "highest_NQR_line_MHz": 5.46}, "Zn2": {"Vzz_1e21_V_per_m2": 3.96, "asymmetry": 0.66, "isotope": "67Zn", "quadrupole_coupling_size_MHz": 11.7, "highest_NQR_line_MHz": 3.26}}}, "ground_state": {"method": "r²SCAN", "program": "dft", "energy_above_hull_meV_per_atom": 33, "magnetic_order": "none"}, "notes_on_the_results": {"notes": ["By Löwdin's projections in the DFT code, Ir's d orbitals hold 8.64 electrons, and dxy + dx²−y² − (dxz + dyz)/2 − dz² is +0.01, with z along the axis of Vzz. These counts move charge from anions to cations, so they compare only between sites with like neighbours, and to about 0.03 electron. A positive imbalance makes Vzz more positive, but uneven p orbitals, which aren't counted, often outweigh it.", "The gradient at Ir is less sure than the known error says.", "At Ag, Zn1 and Zn2, a coarser mesh of k-points may change the gradient by up to a quarter, or by 0.04 × 10²¹ V/m² where it is small."]}, "run_times": {"this_property": ["r²SCAN single point with electric field gradients (8 atoms, 3,456 k-points): 42 s on 4 vCPUs (Intel Xeon).", "r²SCAN single point with electric field gradients on a coarser k-mesh as a check (8 atoms, 1,728 k-points): 56 s on 4 vCPUs (Intel Xeon).", "r²SCAN single point (8 atoms, 800 k-points): 20 s on 4 vCPUs (AMD EPYC).", "Together these used 7.9 vCPU-minutes."]}}